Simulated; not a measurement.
{"formula": "TlGeBrF2", "space_group": "P2_1/m", "property": "effective masses", "method": {"name": "r²SCAN+rVV10 without spin–orbit coupling or phonons, as the bare bands' conductivity masses, averaged over each edge's carriers at 300 K", "program": "The DFT code and BoltzTraP2 26.3.1", "known_error": "In our tests against HSE06 with spin–orbit coupling, r²SCAN's mean masses were 8% off for the electrons of 12 semiconductors and 13% off for the holes of nine, which were mostly too light."}, "notes": ["A carrier's mass is the harmonic mean over directions.", "The distance to the next band is the least at one k-point, among the states within 0.1 eV of the edge.", "Spin–orbit coupling on its heavy atoms can change the masses markedly.", "Coordinates of k are in the reciprocal axes of the conventional cell.", "The remaining notes are on the crystal's structure and ground state.", "Without spin–orbit coupling, the gap in r²SCAN+rVV10 of a halide of Tl or Pb is typically about 10% too narrow.", "With spin–orbit coupling a gap in r²SCAN+rVV10 is usually too narrow, so it needn't be nearer the real one than the gap without."], "structure": {"cell": {"a": 5.772, "b": 6.136, "c": 7.239, "beta": 114.04}, "sites": [["Tl", "2e", 0.1815, 0.25, 0.3453], ["Ge", "2e", 0.3315, 0.25, 0.8947], ["Br", "2e", 0.7559, 0.25, 0.8404], ["F", "4f", 0.2077, 0.0367, 0.7027]], "relaxed_in": "r²SCAN+rVV10", "starting_structure": "a calculated one, made by putting other elements into a structure from the Materials Project or the Crystallography Open Database and relaxing it with the learned potential PET-OMat"}, "values": {"electron_mass_mₑ": 0.63, "electron_masses_by_direction_mₑ": {"at 18° from a": 0.3, "along b": 1.0, "at 18° from the normal to the ab plane": 2.1}, "electron_density_of_states_mass_mₑ": 1.4, "effective_density_of_conduction_states_at_300_K_per_cm3": 4.3e+19, "conduction_bottom_at": "near k = (0.37, 0.01, 0.12)", "distance_to_the_next_conduction_band_eV": 0.31, "hole_mass_mₑ": 0.87, "hole_masses_by_direction_mₑ": {"at 11° from a": 0.48, "at 11° from the normal to the ab plane": 1.3, "along b": 1.7}, "hole_density_of_states_mass_mₑ": 0.97, "effective_density_of_valence_states_at_300_K_per_cm3": 2.4e+19, "valence_top_at": "zone-boundary point k = (0.5, 0, 0)", "distance_to_the_next_valence_band_eV": 0.31}, "ground_state": {"method": "r²SCAN+rVV10", "program": "dft", "energy_above_hull_meV_per_atom": 63, "magnetic_order": "none"}, "run_times": {"this_property": ["r²SCAN+rVV10 single point with band energies, 5 runs (10 atoms, 48 k-points): from 8 s (bands at 77 k-points) to 14 s (bands at 320 k-points) on 16 vCPUs (Intel Xeon), summing to 56 s.", "r²SCAN+rVV10 single point with band energies (10 atoms, 48 k-points, bands at 1 k-point): 5 s on 4 vCPUs (AMD EPYC).", "BoltzTraP2, band interpolation and Boltzmann transport (10 atoms, 4 bands, 565 irreducible k-points): 8 s on 4 vCPUs (AMD EPYC).", "Together these used 16 vCPU-minutes."]}}